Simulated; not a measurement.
{"formula": "KAgHgBr5", "space_group": "C2/c", "property": "Bader charges", "method": {"name": "r²SCAN+rVV10, with Bader's analysis of the density", "program": "our DFT code", "known_error": "In our tests on over 100 crystals, our DFT code's and VASP's mean charges of an element differed by 0.01 e in the median, and by about 0.3 e at most, in perchlorates, where our DFT code's match a calculation with all the electrons."}, "notes": ["Sites are numbered by element in the order of the structure's list, and are given only where an element's atoms differ by 0.05 e or more.", "A Bader charge is not an oxidation state: in a salt it's usually smaller, and in an alloy it also counts how the atoms share the space.", "Our own script averages the atoms' charges, and gives any maximum of the density on a bond between two like atoms of a non-metal or metalloid to those atoms.", "Electrons between the atoms, as in an electride, count as an atom's unless the density has a maximum there.", "The values leave out spin–orbit coupling.", "The remaining notes are on the crystal's structure and ground state.", "By the formula's charges, there are holes on its Ag, its Hg or its anions, which r²SCAN+rVV10 may spread too far. So the real crystal may have moments or a gap, as most other salts with such holes do in our calculations."], "structure": {"cell": {"a": 8.462, "b": 13.302, "c": 9.829, "beta": 110.8}, "sites": [["K", "4e", 0, 0.3232, 0.25], ["Ag", "4a", 0, 0, 0], ["Hg", "4e", 0, 0.6636, 0.25], ["Br", "4e", 0, 0.0675, 0.25], ["Br", "8f", 0.0889, 0.2187, 0.58], ["Br", "8f", 0.1795, 0.4707, 0.9477]], "relaxed_in": "r²SCAN+rVV10", "starting_structure": "a calculated one from the Alexandria database"}, "values": {"mean_charges_e": {"K": 0.86, "Ag": 0.66, "Hg": 0.7, "Br": -0.45}, "charges_of_unlike_sites_e": {"Br1": -0.4, "Br2": -0.51, "Br3": -0.4}, "mean_basin_volumes_Å3": {"K": 22.6, "Ag": 18.3, "Hg": 26.4, "Br": 37.4}}, "ground_state": {"method": "r²SCAN+rVV10", "program": "our DFT code", "energy_above_hull_meV_per_atom": 57, "magnetic_order": "none"}, "run_times": {"this_property": ["Our DFT code, r²SCAN+rVV10 single point with Bader charges (16 atoms, 192 k-points): 64 s on 16 vCPUs (Intel Xeon)."]}}